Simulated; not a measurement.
{"formula": "HgBeS2", "space_group": "I-42d", "property": "point defect", "of": {"defect": "S on Hg's site"}, "method": {"name": "HSE06 supercell at one k-point, with the atoms held where r²SCAN left them after a search in PBEsol, and corrected for its size", "program": "VASP 6.6.1, with our DFT code for the band gap and the permittivities, and pydefect 0.10.1 for the correction"}, "notes": ["Charges from +4 to −2 were calculated, in a supercell of 48 atoms whose images lie 10.1 Å apart. There, at one mean-value k-point, away from Γ, VASP relaxed 27 defect structures with PBEsol, and then, with r²SCAN, the best at each charge that the defect held. A relaxation stops, often at its first step in the second functional, once it is predicted to gain under 4 meV more in the first or 8 meV in the second, and that gain is counted. One that runs out of steps may have up to 50 meV left. The size correction (after Kumagai and Oba) uses a static permittivity of 12.8 to 19.1 by axis.", "Only the nearest neighbours are listed, so longer bonds may be left out.", "The remaining notes are on the crystal's structure and ground state.", "The gap in r²SCAN is typically 20 to 30% too narrow, by our tests."], "caution": "Some of these results are doubtful; see the notes after them.", "values": {"host_band_gap_eV": 2.5, "stable_charges": [1, 0, -1, -2], "transition_levels": [{"charges": "+1/0", "above_valence_band_eV": 0.51, "below_conduction_band_eV": 1.98}, {"charges": "0/-1", "above_valence_band_eV": 1.83, "below_conduction_band_eV": 0.66}, {"charges": "-1/-2", "above_valence_band_eV": 1.97, "below_conduction_band_eV": 0.52}]}, "structure": {"cell": {"a": 5.481, "c": 10.228}, "sites": [["Hg", "4a", 0, 0, 0], ["Be", "4b", 0, 0, 0.5], ["S", "8d", 0.3182, 0.25, 0.125]], "relaxed_in": "r²SCAN", "starting_structure": "a calculated one from the Alexandria database"}, "ground_state": {"method": "r²SCAN", "program": "our DFT code", "energy_above_hull_meV_per_atom": 45, "magnetic_order": "none"}, "notes_on_the_results": {"notes": ["VASP then ran HSE06 on five of the defect's structures and on the perfect cell, with the atoms held. Those are the states that were stable in r²SCAN or might become so, and the hybrid hasn't tested any other charge. The valence-band top is the perfect cell's highest level, moved by r²SCAN's step from its k-point to the true top, and the gap of 2.5 eV is HSE06's by our DFT code. These values leave out spin–orbit coupling, which hardly changes the ground state's gap.", "As the Fermi level rises through the gap, the defect's charge goes from +1 to 0, then −1, then −2. (+1/0) lies 0.51 eV above the valence-band top and 1.98 eV below the conduction-band bottom. (0/−1) lies 1.83 eV above the valence-band top and 0.66 eV below the conduction-band bottom. (−1/−2) lies 1.97 eV above the valence-band top and 0.52 eV below the conduction-band bottom.", "Counting from the valence-band top, the study from r²SCAN's energies, in the same gap, has (+2/+1) at 0.17 eV; (+1/0) at 0.65 eV; (0/−1) at 1.73 eV; (−1/−2) at 2.01 eV.", "At a charge of +1, with one unpaired electron and 74% of the atoms' spin on three S, it has 2 S at 2.07 to 2.12 Å, where Hg had 4 S at 2.56 Å (of which 2 S are now 2.96 to 2.99 Å away), and lies 0.6 Å off the site. At a charge of 0, it has 2 S at 2.10 to 2.14 Å, where Hg had 4 S at 2.56 Å (of which 2 S are now 2.95 to 3.23 Å away), and lies 0.7 Å off the site. At a charge of −1, with one unpaired electron and 60% of the atoms' spin on one S, it has 1 S at 2.03 Å, where Hg had 4 S at 2.56 Å (of which 3 S are now 2.83 to 3.29 Å away), and lies 0.9 Å off the site. At a charge of −2, it has 1 S at 2.04 Å, where Hg had 4 S at 2.56 Å (of which 3 S are now 3.04 to 3.40 Å away), and lies 1.3 Å off the site.", "The charge −1 is stable by only 0.07 eV, which is within this method's error, so it may not be stable at all. HSE06 often makes so wide a gap too narrow, by a few tenths of an eV or, in the widest, by over 2 eV, so levels may lie further from one edge or both than is given, and one just inside the true gap may be missed."], "on_the_method": {"known_error": "This sort of defect wasn't checked systematically, but donors' levels deeper than 0.1 eV were 0.3 eV from measured ones on average, and anion vacancies' 0.5 eV."}}, "run_times": {"this_property": ["Our DFT code, r²SCAN single point (8 atoms, 75 k-points): 5 s on 4 vCPUs (Intel Xeon).", "Our DFT code, HSE06 single point with band energies (8 atoms, 75 k-points, bands at 1 k-point): 31 s on 16 vCPUs (Intel Xeon).", "Our DFT code, r²SCAN single point with band energies (8 atoms, 147 k-points, bands at 4 k-points): 4 s on 4 vCPUs (AMD EPYC 9R45).", "Our DFT code, r²SCAN DFPT Γ-point phonons, permittivity and Born charges with their ground state (8 atoms, 5×5×5 k-mesh, further k-points of its own for the field's response): 23 s on 16 vCPUs (AMD EPYC).", "Our DFT code, r²SCAN DFPT Γ-point phonons with their ground state (8 atoms, 432 k-points): 28 s on 16 vCPUs (AMD EPYC).", "pydefect, finite-size charge corrections, 30 runs: 1 to 4 s each on 4 vCPUs, summing to 56 s.", "Its runs, timed or not, include those on the perfect crystal, and the semilocal search for the defect's structures."]}}